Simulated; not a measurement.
{"material": "amorphous Zr₅₀Bi₃₉Nb₁₁ oxide", "nominal_atomic_percent": {"Bi": 13.64, "Nb": 3.85, "O": 65.03, "Zr": 17.48}, "how_its_cells_were_made": "The learned potential PET-MAD-S 1.6 cooled 6 melts of about 103 atoms (starting temperature 4000 to 4500 K) at 89 to 99 K/ps, with its pressure corrected to DFT's, to 45% of their starting temperature, and then to 300 K in a few ps. VASP, in r²SCAN+rVV10 without spin, then relaxed each glass's atoms and volume at 0 K. Springs kept the hot anions from pairing. So fast a quench leaves more disorder than a real glass has, and the composition may really crystallise or unmix.", "cell": "Number 5 of 6. One cell's values scatter about the glass's.", "atoms_in_the_cell": {"Bi": 14, "Nb": 4, "O": 67, "Zr": 18}, "structure": {"method": "A learned potential's quench, last relaxed in r²SCAN+rVV10 by our DFT code.", "cubic_cell_side_angstrom": 11.342, "positions_angstrom": {"Bi": [[9.43, 1.73, 0.62], [5.93, 4.86, 11.32], [2.79, 6.88, 6.14], [4.47, 1.76, 3.26], [7.59, 11.33, 3.29], [7.8, 2.61, 6.38], [0.78, 2.13, 8.99], [1.26, 10.21, 10.09], [7.28, 7.68, 2.73], [6.27, 10.42, 6.23], [1.3, 0.54, 2.19], [4.86, 8.23, 8.88], [6.97, 6.46, 6.29], [5.88, 1.44, 9.42]], "Nb": [[4.17, 10.94, 0.39], [11.05, 8.84, 7.38], [10.39, 8.67, 1.28], [4.68, 5.11, 4.06]], "O": [[8.96, 4.36, 6.95], [1.73, 5.3, 7.23], [8.72, 9.74, 9.67], [7.58, 0.6, 10.54], [4.8, 5.91, 5.83], [2.53, 2.28, 2.16], [10.37, 9.24, 3.01], [10.93, 9.58, 5.55], [4.93, 6.66, 11.09], [2.99, 9.16, 10.8], [2.69, 5.37, 1.2], [0.91, 7.53, 0.69], [3.05, 7.84, 2.17], [7.55, 2.8, 8.82], [4.04, 6.39, 8.15], [5.34, 6.93, 3.34], [3.67, 10.83, 2.34], [9.76, 7.27, 11.2], [10.15, 6.04, 8.86], [7.48, 6.05, 8.34], [2.36, 0.29, 0.1], [6.12, 0.79, 4.62], [5.55, 9.58, 1.13], [7.22, 1.99, 2.28], [1.07, 7.58, 4.1], [0.48, 3.42, 5.75], [10.42, 6.8, 2.36], [6.3, 9.45, 3.79], [8.38, 7.48, 4.5], [11.32, 4.97, 0.22], [10.92, 3.72, 8.55], [1.97, 3.47, 10.24], [2.87, 5.76, 4.08], [4.35, 10.91, 7.16], [10.45, 5.38, 4.81], [10.29, 1.18, 10.02], [9.21, 8.26, 7.54], [1.73, 9.23, 7.29], [0.78, 4.4, 2.75], [8.6, 9.38, 1.02], [8.69, 11.27, 5.09], [6.74, 8.21, 10.01], [6.56, 4.46, 4.79], [0.04, 10.09, 0.5], [5.35, 4.09, 2.57], [10.57, 10.68, 7.82], [9.5, 3.74, 2.25], [2.87, 2.89, 7.68], [1.25, 0.76, 6.55], [4.86, 4.04, 9.66], [5.28, 10.6, 10.1], [0.2, 2.05, 1.04], [3.54, 9.25, 4.88], [7.08, 0.29, 7.88], [7.65, 5.51, 2.02], [4.95, 1.22, 0.45], [0.15, 8.38, 9.29], [2.21, 6.21, 10.0], [11.23, 1.4, 4.05], [7.97, 5.64, 10.64], [8.83, 2.9, 4.53], [6.03, 8.29, 7.12], [3.83, 3.36, 4.72], [9.54, 1.49, 7.09], [3.0, 0.86, 4.73], [9.08, 3.54, 11.04], [11.26, 7.12, 6.45]], "Zr": [[8.77, 4.36, 9.06], [10.99, 5.07, 6.8], [7.12, 9.93, 11.01], [2.28, 2.5, 5.83], [7.5, 3.74, 3.11], [8.97, 0.24, 8.79], [10.45, 7.62, 4.48], [10.55, 0.31, 5.73], [2.73, 10.61, 6.15], [1.59, 3.66, 0.93], [10.73, 3.49, 3.93], [9.37, 5.31, 0.89], [0.27, 6.51, 10.26], [3.11, 7.24, 0.26], [3.15, 4.67, 8.82], [4.38, 9.02, 3.11], [1.37, 6.38, 2.6], [8.58, 7.55, 9.33]]}}, "density": {"method": "The volume that VASP's r²SCAN+rVV10 gave after the learned potential's quench.", "known_error": "It was 4% from the measured density (root mean square) in 45 oxide glasses and dense films.", "g_per_cm3": 6.84}, "thermal_conductivity": {"method": "Calculated by the harmonic theory of Allen and Feldman, in r²SCAN+rVV10 without spin, by our plane-wave PAW DFT code. That relaxed the cell's atoms again at its volume, to 0.003 eV/Å, and found its force constants by perturbation theory, at 500 eV and Γ. They were interpolated to 4×4×4 wavevectors, with the long-ranged forces of the Born charges. A mode's diffusivity sums its couplings to the others by the heat flux, and we gave that sum's delta function a Gaussian's standard deviation of 0.97 meV, which is four spacings of the lower half of the modes. The modes have Bose–Einstein statistics, and the structure is frozen at every temperature. Anharmonicity, the long free paths of sound waves, any electrons' heat and a film's interfaces are left out.", "known_error": "It usually reads low, and it failed its check on films. For about 55 bulk oxide glasses at room temperature, it gave a median 0.8 of the measured value, and 0.65 to 1.1 for eight in ten. About a quarter of those were measured as diffusivities, which we multiplied by our own heat capacities. For 19 oxide and nitride films the median was 0.8 too, but that range was 0.5 to 1.6, and it predicted the changes between one laboratory's films no better than assuming none. In–Zn and In–Ga–Zn oxides read 0.45 to 0.75, and no oxide of Hf or Zr could be checked. Other temperatures are nearly unchecked, and the cold values can be much lower still, as Si₃N₄'s was at 100 K.", "at_300_k_w_per_m_k": 0.758, "along_x_y_and_z_at_300_k_w_per_m_k": [0.737, 0.757, 0.781], "by_temperature_w_per_m_k": {"100 K": 0.368, "150 K": 0.519, "200 K": 0.628, "250 K": 0.705, "300 K": 0.758, "400 K": 0.823, "500 K": 0.858, "600 K": 0.879}}, "dielectric_response": {"method": "Perturbation theory in r²SCAN+rVV10 by our DFT code, on a shifted 2×2×2 mesh, with the ions' part from the harmonic modes at Γ. One soft mode can dominate that part in a cell.", "known_error": "These weren't themselves checked against measurements. In 356 oxide cells both constants were a median 2% above those of a method in VASP, whose static constant erred by about 25% against measured oxides. That one was 1.6 to 1.8 times too high for five of nine films with much La or Zr, and only 0.4 to 0.6 of the four highest measured constants, those of Nb₂O₅, SrTa₂O₆, LaLuO₃ and a bismuth borate.", "electronic_dielectric_constant": 5.11, "static_dielectric_constant": 33.7, "mean_born_charges_e": {"Bi": 4.29, "Nb": 6.2, "O": -2.69, "Zr": 5.3}}, "run_times": ["r²SCAN+rVV10 relaxation, perturbation theory with a field and Allen–Feldman sums in our DFT code (103 atoms): 698 s on 16 vCPUs (AMD EPYC)."]}